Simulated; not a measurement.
{"formula": "KNbS2", "space_group": "P6_3/mmc", "property": "relaxed structure and formation energy", "method": {"name": "r²SCAN", "program": "dft", "known_error": "On compounds other than oxides and halides in our tests, it missed measured formation enthalpies by 0.06 eV per atom and volumes by 1.6% on average. Its competing phases and elements may have used any of our builds. Put on one zero, their energies agreed within 0.13 meV per atom in nine of ten, but about one magnetic run in fifty ended in another state."}, "notes": ["A learned potential took the relaxation's first steps, and DFT finished it. No distortion of lower symmetry was looked for, except any that an order of spins or orbitals brings, so the crystal may be unstable against one.", "The hull is built from a list of measured and predicted phases of these elements, in the same method. Most of those were relaxed by a learned potential and then loosely by DFT, which in a few left the potential's cell as it was.", "In our tests the cohesive energies of 22 transition metals missed by 0.4 eV per atom on average, and a compound carries its elements' errors in proportion.", "The formation energy is relative to bcc K, bcc Nb and orthorhombic S₈.", "The relaxed crystal is itself among the listed phases, one from the Materials Project."], "values": {"formation_energy_eV_per_atom": -1.393, "energy_above_hull_meV_per_atom": 0, "cohesive_energy_eV_per_atom": 4.69, "band_gap_eV": 0.99, "gap_is_direct": false, "least_direct_gap_eV": 1.39, "density_g_per_cm3": 4.04, "volume_Å3_per_atom": 20.18, "magnetic_order": "none", "dimensions_of_bonding": 3, "is_polar": false, "nearest_neighbours_Å": {"Nb–S": 2.52, "K–S": 3.09}, "neighbours": {"K": "6 S at 3.09 Å", "Nb": "6 S at 2.52 Å and 6 Nb at 3.46 Å [NbS₆ trigonal prism]", "S": "3 Nb at 2.52 Å and 3 K at 3.09 Å"}, "shortest_distances_of_other_pairs_Å": {"K–K": 3.46, "K–Nb": 3.89}, "lowest_mixture_of_other_formulas": [{"formula": "KNb6S8", "space_group": "P-3", "share_of_atoms": 0.5, "formation_energy_eV_per_atom": -1.356, "structure_is_from": "the Materials Project"}, {"formula": "K3NbS4", "space_group": "Pnma", "share_of_atoms": 0.4, "formation_energy_eV_per_atom": -1.461, "structure_is_from": "the Materials Project"}, {"formula": "K2S", "space_group": "Fm-3m", "share_of_atoms": 0.1, "formation_energy_eV_per_atom": -1.264, "structure_is_from": "the Materials Project"}], "energy_above_that_mixture_meV_per_atom": -5}, "measured": ["Measured: volume 19.65 Å³/atom (diffraction)."], "structure": {"cell": {"a": 3.463, "c": 15.542}, "sites": [["K", "2a", 0, 0, 0], ["Nb", "2b", 0, 0, 0.25], ["S", "4f", "1/3", "2/3", 0.1512]], "relaxed_in": "r²SCAN", "before_relaxation": {"source": "a calculated one from the Materials Project", "space_group": "P6_3/mmc", "cell": {"a": 3.476, "c": 15.554}, "sites": [["K", "2a", 0, 0, 0], ["Nb", "2b", 0, 0, 0.25], ["S", "4f", "1/3", "2/3", 0.1508]]}}, "notes_on_the_results": {"notes": ["Through its 6 S, Nb shares edges with 6 Nb. That count leaves out K.", "Another structure of this formula, one from our own calculations in space group P6_3/mmc too, lies 5 meV per atom below the crystal, which counts as a tie, and has nearly the same volume.", "No moments survive from a start with parallel spins.", "The band gap is indirect, from Γ to a point near k = (0.14, 0.12, 0). The least direct gap lies at K. Here k is in the reciprocal axes of the conventional cell.", "At its size, the gap in r²SCAN is typically 20 to 40% too narrow, by our tests, and can be under half the real one."]}, "run_times": {"relaxation_and_ground_state": ["The learned potential PET-MAD, first guess at the structure, which DFT may not use (8 atoms): 8 s on 4 vCPUs (AMD EPYC).", "r²SCAN single point, 2 runs (8 atoms): 4 s (363 k-points) and 5 s (98 k-points, spin-polarised) on 4 vCPUs (AMD EPYC).", "r²SCAN relaxation (8 atoms, 162 k-points, 4 steps): 13 s on 4 vCPUs (AMD EPYC).", "r²SCAN single point with band energies, 3 runs (8 atoms, 98 k-points): from 5 s (bands at 20 k-points) to 6 s (bands at 14 k-points) on 4 vCPUs (AMD EPYC), summing to 17 s.", "Together these used 3.1 vCPU-minutes."]}}